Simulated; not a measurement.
{"formula": "SrLa", "space_group": "R-3m", "property": "a calculation that gave no result", "of": {"calculation": "the spins' linear response", "settings": {"transition": "Curie", "functional": "r2SCAN"}}, "method": {"name": "the spins' linear response, for the crystal as relaxed in r²SCAN", "program": "dft"}, "notes": ["The remaining notes are on the crystal's structure and ground state.", "r²SCAN can give a metal moments that are too large, or that the real one lacks, and can choose the wrong order."], "caution": "The crystal's structure or ground state is in some doubt; see the notes after the results.", "structure": {"cell": {"a": 4.026, "c": 40.181}, "sites": [["Sr", "6c", 0, 0, 0.1207], ["La", "6c", 0, 0, 0.3703]], "relaxed_in": "r²SCAN", "starting_structure": "a calculated one from the Alexandria database"}, "ground_state": {"method": "r²SCAN", "program": "dft", "energy_above_hull_meV_per_atom": 66, "magnetic_order": "ferromagnetic", "kind_of_order_is_decided_in_this_method": false}, "notes_on_the_results": {"notes": ["The calculation in r²SCAN gave no ordering temperature. The response couldn't be completed, as happens where a moment dies on the finer mesh or the state is unstable, so there are no values.", "The remaining notes are on the crystal's structure and ground state.", "The magnetic order is undecided, since a rougher run with opposed spins, which are slight within the atomic spheres, ended near or below parallel spins and wasn't followed up."]}, "run_times": {"this_calculation": ["r²SCAN single point (4 atoms, 100 k-points, spin-polarised, light settings): 16 s on 4 vCPUs (Intel Xeon).", "r²SCAN single point with exchange couplings, stopped by an error (4 atoms, 432 k-points, spin-polarised): 66 s on 16 vCPUs (Intel Xeon).", "Together these used 19 vCPU-minutes."]}}